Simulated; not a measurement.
{"formula": "Ti2Zn2In", "space_group": "Cmmm", "property": "Bader charges", "method": {"name": "r²SCAN, with Bader's analysis of the density", "program": "our DFT code", "known_error": "In our tests on over 100 crystals, our DFT code's and VASP's mean charges of an element differed by 0.01 e in the median, and by about 0.3 e at most, in perchlorates, where our DFT code's match a calculation with all the electrons."}, "notes": ["A Bader charge is not an oxidation state: in a salt it's usually smaller, and in an alloy it also counts how the atoms share the space.", "Our own script averages the atoms' charges, and gives any maximum of the density on a bond between two like atoms of a non-metal or metalloid to those atoms.", "Electrons between the atoms, as in an electride, count as an atom's unless the density has a maximum there."], "caution": "The crystal's structure or ground state is in some doubt; see the notes after the results.", "structure": {"cell": {"a": 4.211, "b": 13.232, "c": 2.969}, "sites": [["Ti", "4i", 0, 0.1173, 0], ["Zn", "4j", 0, 0.2963, 0.5], ["In", "2c", 0.5, 0, 0.5]], "relaxed_in": "r²SCAN", "starting_structure": "a calculated one from the Alexandria database"}, "values": {"mean_charges_e": {"Ti": 1.06, "Zn": -0.67, "In": -0.79}, "mean_basin_volumes_Å3": {"Ti": 12.7, "Zn": 16.9, "In": 23.5}}, "ground_state": {"method": "r²SCAN", "program": "our DFT code", "energy_above_hull_meV_per_atom": 41, "magnetic_order": "antiferromagnetic", "kind_of_order_is_decided_in_this_method": false}, "notes_on_the_results": {"notes": ["The remaining notes are on the crystal's structure and ground state.", "The magnetic order is undecided, since the lowest states are too close to rank with confidence. Only some starts reach its moments, and DFT often gives such a metal moments that the real one lacks, so this one's may not be real."]}, "run_times": {"this_property": ["Our DFT code, r²SCAN single point with Bader charges (5 atoms, 1,080 k-points, spin-polarised): 2.8 min on 4 vCPUs (AMD EPYC)."]}}